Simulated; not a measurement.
{"property": "core-level binding energies and their shifts (XPS)", "surface": "amorphous Al₂O₃ with 7.2 OH per nm²", "species": "ZrCp(NMe2)3 ((cyclopentadienyl)tris(dimethylamido)zirconium), after a reaction on the surface. It has become C11H24N3Zr (with H from the slab, bonded to the surface's O). Within the slab 1 Al–O and 1 O–H bonds opened.", "structure_from": "r²SCAN+rVV10 in our DFT code relaxed it, after a search with a learned potential. That search was for the whole adsorbate and met this product on the way, so other products may lie lower, and the barrier to it wasn't calculated. In that functional it lies at -2.46 eV from the clean slab and the free adsorbate.", "series": ["Core levels of the products of the adsorption of compounds of Zr on amorphous Al₂O₃ with 7.2 OH per nm², changing the ligands", "Core levels of the products of the adsorption of ZrCp(NMe2)3 on hydroxylated amorphous oxides, changing the oxide"], "slab": "The slab was cut from a glass that the learned potential PET-MAD-S 1.6 quenched from the melt, and that r²SCAN+rVV10 relaxed to zero stress. Its lower part is held, and carries three split water molecules. That potential placed the water, and annealed the slab, and r²SCAN+rVV10 then chose among several forms. The cell holds 2 copies of that patch, and the counts and areas in its description are for one. Here its cell has 72 Al, 122 O, 51 H, Zr, 11 C and 3 N in all, on 2.22 nm², which makes 0.45 of the added species per nm². This is one patch of 1.1 nm² of one glass, whose sites differ from each other and from other patches'. The clean face is metastable, as a rearranged form of a slab of 111 atoms lies about 1.0 eV lower in r²SCAN+rVV10.", "definition": "A binding energy is the energy that takes one electron out of that atom's core shell, with the other electrons relaxed and the nuclei held, as in the main line of an X-ray photoelectron spectrum (XPS). It counts from the clean face's vacuum level, with the substrate's own lines held where they are on the clean face, as spectra are aligned in practice. A measured spectrum counts from the sample's Fermi level, and so lies several eV lower, so it's the distances between the lines here, the substrate's included, that compare with one. A shift is this line less the other, so that a positive one is a higher binding energy. Its initial-state part is the change in the depth of the shell's Kohn–Sham level without a hole, and its final-state part is the rest, which is negative where the hole is better screened. Satellites, multiplets and vibrations are left out.", "method": "Plane-wave PAW DFT in VASP 6.6.1, in r²SCAN, HSE06 and PBEsol, all on that one structure, with a cutoff of 450 eV, real-space projectors, Gaussian smearing of 0.05 eV, the Γ point, and the Coulomb kernel cut off across the vacuum. The PAW files are Al_GW, O, H, Zr_sv, C and N_GW. Each energy is the difference of two self-consistent total energies, with and without the hole (ΔSCF). The hole is spherical and has no spin, and the rest of the core is frozen. The runs have no spin. The electron leaves the slab. Our own classical correction turns the thin slab, with a hole in every cell, into a thick solid with one hole. It treats the hole as a charge in a layered dielectric (after Komsa and Pasquarello, Phys. Rev. Lett. 110, 095505, 2013), whose permittivity is the slab's own answer to a field in r²SCAN. With a hole the bands' fillings are held, with few or no empty bands, so VASP's warnings of too few bands and of their order are expected. The energy is minimised until a step gains under 3 meV, or for at most 16 steps (twice, if those still gain over 30), in PBEsol from the ground state's orbitals, and then in each other functional from the last one's. That aims at the state which grows out of the ground state, though where the hole pulls an empty level down, electrons can drift into it. Charges are Bader's, from critic2, and count the hole's own. They're only a rough guide to a shift, since a hole makes its atom's basin swell, and the border between two atoms of one element moves easily. So a species' gain of Bader electrons overstates what the hole draws from the slab, most of all where its atom is bonded to the surface. A bond here is a distance within about 0.4 Å of the sum of two covalent radii.", "scale": "The calculation gives only differences, so each functional is made to match one measured line of each element, which no shift depends on: Zr 3d5/2 at 178.8 eV from the Fermi level in zirconium (as given by the X-Ray Data Booklet), with HSE06 made to match r²SCAN on ZrCl4 gas instead; N 1s at 405.52 eV in NH3 gas (as given by Jana and Herbert, 2023); C 1s at 290.84 eV in CH4 gas (as given by Wang and Chong, 2025); O 1s at 539.9 eV in H2O gas (as given by Ozaki et al., 2016); Al 2p3/2 at 72.7 eV from the Fermi level in aluminium (as given by Preobrajenski et al., 2021), with HSE06 made to match r²SCAN on AlCl3 gas instead. ", "known_errors": "Our lab check was on OH, water and small molecules on oxides, half of them on TiO₂. r²SCAN missed 14 measured shifts between two lines of one element in one sample by 0.30 eV on average, or 11% of their mean size (HSE06 by 0.31 eV and PBEsol by 0.29 eV), and by 1.1 at most, and had the right sign in 14 of the 14 of 0.2 eV or more. It missed 4 distances between lines of unlike elements by 0.34 eV on average, or 0.16% (HSE06 by 0.26 eV and PBEsol by 0.53 eV), and by 0.5 at most. That met our own marks. It had no case like this one, with such a species on this sort of substrate, so these values' errors may be larger. A transition metal's own line in a compound is less sure: r²SCAN missed 6 measured shifts of Ti, Cr, Fe and Co between gases by 0.45 eV on average, or 18% (HSE06 by 0.30 eV). The scale of Zr and Al is set in a metallic crystal, and carries over to other materials less well. On such scales r²SCAN's binding energies of gases were off from measurements by -0.1 to +0.1 eV for Sn, -1.2 to -0.3 eV for Ti, -1.1 to -0.3 eV for Cr, +0.3 to +0.4 eV for Fe and +0.2 to +0.9 eV for Co (at most 0.3%), and no other element was tested. A distance between such a line and another element's has that error too, and shifts between like compounds should be surer. On the molecules by which we chose the PAW files, r²SCAN's shifts differed on average from those of all-electron PySCF, whose whole core relaxes, by 0.05 eV for Zr (2%; 4 molecules; 0.05 eV in the final-state part alone), 0.04 eV for N (1%; 8 molecules; 0.02 eV in the final-state part alone), 0.05 eV for C (1%; 10 molecules; 0.03 eV in the final-state part alone), 0.03 eV for O (2%; 8 molecules; 0.05 eV in the final-state part alone) and 0.15 eV for Al (6%; 6 molecules; 0.09 eV in the final-state part alone). In tests on a few insulators and semiconductors, a line moved by 0.03 eV on average and 0.16 at most with the holes twice as far apart, at the same coverage (21 holes, in PBEsol); by 0.03 eV on average and 0.10 at most with a thicker slab (9 holes, in PBEsol); by 0.01 eV on average and 0.08 at most with a finer k-mesh (15 holes, in PBEsol); by 0.03 eV on average and 0.13 at most with a cutoff of 600 eV and exact projectors (9 holes, in r²SCAN). Between our thin slabs of one compound, the distance of the substrate's own lines from each other varies by up to about 0.4 eV (0.7 in SrTiO₃). No shift of a surface species from a free molecule was checked against measurements, and such a one also has the error of the face's vacuum level. The lines are for this coverage, and include the field of the species in the other cells. In three PBEsol tests outside metals, a quarter of the coverage moved a line by 0.14 to 0.37 eV, or 14 to 27% of the species' change to the vacuum level. A line also depends on its structure: bonds 0.02 Å shorter moved one molecule's Hf 4f by 0.22 eV.", "substrate": {"about": "Its own lines are of a hole on one atom near the clean slab's middle, which is only 5 Å under its outermost atoms, moved by their initial-state shifts to the mean of that element's atoms there.", "binding_energy_eV": {"Al 2p3/2": {"r²SCAN": 79.2, "HSE06": 79.16, "PBEsol": 78.93}, "O 1s": {"r²SCAN": 536.03, "HSE06": 535.99, "PBEsol": 536.04}}, "standard_deviation_of_those_atoms'_levels_in_r²SCAN_eV": {"Al": 0.38, "O": 0.44}, "electronic_permittivity_in_the_slab's_middle_in_r²SCAN": 2.8, "change_of_the_vacuum_level_from_the_clean_face's_in_r²SCAN_eV": -0.65}, "lines": [{"line": "Zr 3d5/2", "atom": "Zr1", "which_is": "Zr in C11H24N3Zr, bonded to 3 N and 5 C, and to O of the surface", "atoms_like_it_with_itself": 1, "bond_lengths_ang": {"N": [2.05, 2.14, 2.46], "C": [2.53, 2.53, 2.53, 2.54, 2.55], "surface O": [2.19]}, "height_over_the_clean_face's_outermost_heavy_atom_ang": 1.4, "binding_energy_eV": {"r²SCAN": 186.32, "HSE06": 186.28, "PBEsol": 185.97}, "shifts": [{"from": "free ZrCp(NMe2)3's Zr bonded to 3 N and 5 C", "eV": {"r²SCAN": 0.86, "HSE06": 0.88, "PBEsol": 0.78}, "initial-state_part_in_r²SCAN_eV": 1.46, "final-state_part_in_r²SCAN_eV": -0.6}], "in_r²SCAN": {"bader_charge_without_and_with_the_hole_e": [2.33, 2.21], "species'_gain_of_bader_electrons_with_the_hole": 0.16, "correction_for_the_hole's_images_already_included_eV": 1.97}}, {"line": "N 1s", "atom": "N2", "which_is": "N in C11H24N3Zr, bonded to H, 2 C and Zr", "atoms_like_it_with_itself": 1, "bond_lengths_ang": {"H": [1.03], "C": [1.47, 1.47], "Zr": [2.46]}, "hydrogen_bonds": ["donated to O, 1.86 Å from the H"], "height_over_the_clean_face's_outermost_heavy_atom_ang": 0.3, "binding_energy_eV": {"r²SCAN": 404.78, "HSE06": 404.9, "PBEsol": 404.8}, "shifts": [{"from": "free ZrCp(NMe2)3's N bonded to 2 C and Zr (the mean of 3 such atoms, at 402.79 eV in r²SCAN, which lie from 402.59 to 402.92)", "eV": {"r²SCAN": 1.99, "HSE06": 2.09, "PBEsol": 1.81}, "initial-state_part_in_r²SCAN_eV": 2.13, "final-state_part_in_r²SCAN_eV": -0.14}], "in_r²SCAN": {"bader_charge_without_and_with_the_hole_e": [-1.23, -1.22], "species'_gain_of_bader_electrons_with_the_hole": 0.1, "correction_for_the_hole's_images_already_included_eV": 1.86}}, {"line": "C 1s", "atom": "C3", "which_is": "C in C11H24N3Zr, bonded to 3 H and N", "atoms_like_it_with_itself": 6, "bond_lengths_ang": {"H": [1.09, 1.09, 1.1], "N": [1.47]}, "height_over_the_clean_face's_outermost_heavy_atom_ang": 0.5, "binding_energy_eV": {"r²SCAN": 290.82, "HSE06": 290.87, "PBEsol": 290.73}, "shifts": [{"from": "free ZrCp(NMe2)3's C bonded to 3 H and N", "eV": {"r²SCAN": 0.01, "HSE06": 0.06, "PBEsol": -0.07}, "initial-state_part_in_r²SCAN_eV": 0.65, "final-state_part_in_r²SCAN_eV": -0.64}], "in_r²SCAN": {"bader_charge_without_and_with_the_hole_e": [0.24, -0.78], "species'_gain_of_bader_electrons_with_the_hole": 0.08, "range_of_the_like_atoms'_initial-state_shifts_from_this_one_eV": [-0.13, 0.4], "correction_for_the_hole's_images_already_included_eV": 1.87}}, {"line": "N 1s", "atom": "N4", "which_is": "N in C11H24N3Zr, bonded to 2 C and Zr", "atoms_like_it_with_itself": 2, "bond_lengths_ang": {"C": [1.46, 1.46], "Zr": [2.14]}, "hydrogen_bonds": ["accepted from O, 2.04 Å from the H"], "height_over_the_clean_face's_outermost_heavy_atom_ang": 1.0, "binding_energy_eV": {"r²SCAN": 402.95, "HSE06": 402.97, "PBEsol": 403.1}, "shifts": [{"from": "free ZrCp(NMe2)3's N bonded to 2 C and Zr (the mean of 3 such atoms, at 402.79 eV in r²SCAN, which lie from 402.59 to 402.92)", "eV": {"r²SCAN": 0.15, "HSE06": 0.16, "PBEsol": 0.11}, "initial-state_part_in_r²SCAN_eV": 0.91, "final-state_part_in_r²SCAN_eV": -0.76}], "in_r²SCAN": {"bader_charge_without_and_with_the_hole_e": [-1.27, -1.2], "species'_gain_of_bader_electrons_with_the_hole": 0.11, "range_of_the_like_atoms'_initial-state_shifts_from_this_one_eV": [0.0, 0.16], "correction_for_the_hole's_images_already_included_eV": 1.92}}, {"line": "C 1s", "atom": "C5", "which_is": "C in C11H24N3Zr, bonded to H, 2 C and Zr", "atoms_like_it_with_itself": 5, "bond_lengths_ang": {"H": [1.08], "C": [1.41, 1.41], "Zr": [2.53]}, "height_over_the_clean_face's_outermost_heavy_atom_ang": 3.1, "binding_energy_eV": {"r²SCAN": 290.36, "HSE06": 290.49, "PBEsol": 290.37}, "shifts": [{"from": "free ZrCp(NMe2)3's C bonded to H, 2 C and Zr", "eV": {"r²SCAN": 0.53, "HSE06": 0.54, "PBEsol": 0.48}, "initial-state_part_in_r²SCAN_eV": 1.06, "final-state_part_in_r²SCAN_eV": -0.53}], "in_r²SCAN": {"bader_charge_without_and_with_the_hole_e": [-0.1, -1.28], "species'_gain_of_bader_electrons_with_the_hole": 0.08, "correction_for_the_hole's_images_already_included_eV": 2.02}}, {"line": "O 1s", "atom": "O6", "which_is": "surface O bonded to H and Al, and to Zr of the species", "atoms_like_it_with_itself": 1, "bond_lengths_ang": {"H": [0.96], "Al": [1.91], "species Zr": [2.19]}, "height_over_the_clean_face's_outermost_heavy_atom_ang": -0.5, "binding_energy_eV": {"r²SCAN": 537.12, "HSE06": 537.11, "PBEsol": 537.07}, "shifts": [{"from": "the substrate's own line", "eV": {"r²SCAN": 1.09, "HSE06": 1.12, "PBEsol": 1.03}, "initial-state_part_in_r²SCAN_eV": 0.86, "final-state_part_in_r²SCAN_eV": 0.23}], "in_r²SCAN": {"bader_charge_without_and_with_the_hole_e": [-1.42, -0.88], "correction_for_the_hole's_images_already_included_eV": 1.83}}, {"line": "Al 2p3/2", "atom": "Al7", "which_is": "surface Al bonded to 4 O", "atoms_like_it_with_itself": 1, "bond_lengths_ang": {"O": [1.75, 1.77, 1.8, 1.8]}, "height_over_the_clean_face's_outermost_heavy_atom_ang": -3.0, "binding_energy_eV": {"r²SCAN": 79.38, "HSE06": 79.35, "PBEsol": 79.16}, "shifts": [{"from": "the substrate's own line", "eV": {"r²SCAN": 0.18, "HSE06": 0.19, "PBEsol": 0.22}, "initial-state_part_in_r²SCAN_eV": 0.07, "final-state_part_in_r²SCAN_eV": 0.11}], "in_r²SCAN": {"bader_charge_without_and_with_the_hole_e": [2.48, 2.94], "correction_for_the_hole's_images_already_included_eV": 1.66}}, {"line": "O 1s", "atom": "O8", "which_is": "surface O bonded to 3 Al", "atoms_like_it_with_itself": 1, "bond_lengths_ang": {"Al": [1.75, 1.79, 2.27]}, "hydrogen_bonds": ["accepted from N, 1.86 Å from the H"], "height_over_the_clean_face's_outermost_heavy_atom_ang": -2.5, "binding_energy_eV": {"r²SCAN": 535.42, "HSE06": 535.38, "PBEsol": 535.51}, "shifts": [{"from": "the substrate's own line", "eV": {"r²SCAN": -0.61, "HSE06": -0.61, "PBEsol": -0.53}, "initial-state_part_in_r²SCAN_eV": -0.42, "final-state_part_in_r²SCAN_eV": -0.19}], "in_r²SCAN": {"bader_charge_without_and_with_the_hole_e": [-1.62, -0.92], "correction_for_the_hole's_images_already_included_eV": 1.69}}, {"line": "O 1s", "atom": "O9", "which_is": "surface O bonded to 2 Al", "atoms_like_it_with_itself": 1, "bond_lengths_ang": {"Al": [1.7, 1.72]}, "height_over_the_clean_face's_outermost_heavy_atom_ang": -4.9, "binding_energy_eV": {"r²SCAN": 534.59, "HSE06": 534.53, "PBEsol": 534.66}, "shifts": [{"from": "the substrate's own line", "eV": {"r²SCAN": -1.44, "HSE06": -1.46, "PBEsol": -1.38}, "initial-state_part_in_r²SCAN_eV": -1.33, "final-state_part_in_r²SCAN_eV": -0.11}], "in_r²SCAN": {"bader_charge_without_and_with_the_hole_e": [-1.64, -0.91], "correction_for_the_hole's_images_already_included_eV": 1.6}}], "agreement_of_the_functionals": {"shifts_whose_sign_they_agree_on": 8, "shifts_whose_sign_they_disagree_on": 0, "other_shifts_within_0.1_eV_of_zero_in_one_or_more": 1, "their_mean_span": "0.10 eV, or 14% of the shifts' mean size"}, "clean_face's_top_atoms'_binding_energies_in_r²SCAN_eV": ["O bonded to H and 2 Al, 1.3 Å deep: 537.32", "O bonded to H and 2 Al, 2.4 Å deep: 537.54", "Al bonded to 5 O, 1.4 Å deep: 79.40", "Al bonded to 5 O, 3.2 Å deep: 79.84", "O bonded to H and Al, 0.0 Å deep: 536.31", "O bonded to H and Al, 0.5 Å deep: 537.19", "O bonded to H and 3 Al, 2.9 Å deep: 537.35", "Al bonded to 6 O, 2.8 Å deep: 79.67", "O bonded to 3 Al, 2.8 Å deep: 535.97", "O bonded to 3 Al, 2.8 Å deep: 536.76", "Al bonded to 4 O, 3.0 Å deep: 79.31", "O bonded to 2 Al, 2.5 Å deep: 535.84"], "structure": {"about": "In Å, with z along the outward normal. The atoms with lines are numbered, and the rest of the species and the slab's nearest atoms follow.", "cell_ang": [[14.947, 0.0, 0.0], [-0.473, 14.837, 0.0], [0.0, 0.0, 26.0]], "atoms": ["Zr1 0.00 0.00 0.00", "N2 0.85 -2.00 -1.16", "C3 2.19 -2.55 -0.90", "N4 0.04 2.09 -0.48", "C5 -1.69 0.81 1.70", "O6 -0.93 -0.14 -1.98", "Al7 -0.26 -3.08 -4.47", "O8 0.23 -1.50 -3.90", "O9 -1.76 -4.84 -6.31", "H 0.82 -1.71 -2.15", "C -1.01 -1.37 1.89", "C -2.00 -1.30 0.88", "C -2.41 0.05 0.76", "C -0.82 -0.06 2.39", "H -0.49 -2.26 2.21", "H -2.38 -2.13 0.30", "H -3.16 0.42 0.08", "H -1.76 1.88 1.85", "H -0.13 0.24 3.16", "C -0.14 -3.09 -1.10", "H 2.30 -2.75 0.17", "H 2.33 -3.48 -1.46", "H 2.96 -1.86 -1.21", "H -0.23 -3.47 -0.08", "H 0.19 -3.91 -1.75", "H -1.11 -2.74 -1.44", "C 2.84 0.40 0.03", "N 1.81 -0.03 0.96", "C 2.42 -0.41 2.22", "H 3.30 1.35 0.36", "H 3.65 -0.32 -0.10", "H 2.41 0.58 -0.98", "H 3.24 -1.12 2.06", "H 2.84 0.46 2.74", "H 1.69 -0.88 2.88", "C -1.14 2.81 -0.93", "C 0.80 3.01 0.35", "H -0.86 3.70 -1.51", "H -1.76 3.15 -0.08", "H -1.78 2.20 -1.58", "H 1.12 3.89 -0.23", "H 0.19 3.39 1.19", "H 1.68 2.54 0.78", "H -1.82 0.22 -1.92", "Al -1.47 -3.34 -7.07", "Al -1.23 -6.43 -6.68", "O 1.03 -4.27 -4.19", "Al -0.51 0.12 -3.83", "O -0.10 -2.59 -6.20", "O -1.90 -3.62 -3.98", "H 3.21 2.42 -1.21", "H -0.54 -5.77 -1.62", "H 0.49 1.79 -2.44", "O 5.19 -1.11 -1.47", "Al 1.06 -1.09 -5.97", "H 2.15 4.02 -2.43", "O -0.97 -5.97 -2.45", "O -0.40 0.11 -5.71", "H -2.52 5.59 -1.21", "O -2.30 0.89 -3.86", "O 1.31 4.38 -2.80", "H 5.60 -1.95 -1.29", "O -1.01 3.72 -4.17", "O 0.48 1.66 -3.42", "O -2.96 -2.39 -6.55", "O -2.72 -7.43 -6.53", "O 3.55 2.93 -1.95"]}, "run_times": ["the ground state of a slab in VASP, in PBEsol and then r²SCAN and then HSE06, with its answer to a field (260 atoms): 6,150 s on 16 vCPUs (AMD EPYC).", "a core hole of a slab in VASP, in PBEsol and then r²SCAN and then HSE06, 9 runs (260 atoms): 3,433 to 4,542 s each on 16 vCPUs (AMD EPYC)."]}